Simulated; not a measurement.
{"formula": "ZrSiO4", "space_group": "I4_1/amd", "property": "relaxed structure and ground state", "method": {"name": "BEEF-vdW", "program": "VASP 6.6.1", "in_general": "The crystal is relaxed with density functional theory in VASP, a plane-wave PAW code, using BEEF-vdW, a nonlocal van der Waals functional that was trained on molecules, solids and surfaces, with spin. DFT starts from a learned potential's guess (PET-MAD or PET-OMat) where that lies near the starting structure, and from the starting structure too where the guess goes far. A few collinear magnetic orders are tried wherever a moment survives, and the relaxation keeps the starting symmetry unless such an order lowers it. All this is at 0 K, for perfectly ordered crystals, without zero-point energy, spin–orbit coupling or a Hubbard U. VASP gives the energies, forces and stresses, and our own optimiser moves the atoms and the cell, with the stress corrected for the finite cutoff."}, "values": {"volume_Å3_per_atom": 11.23, "density_g_per_cm3": 4.52, "formation_energy_eV_per_atom": -3.133, "band_gap_eV": 4.58, "least_direct_gap_eV": 4.75, "magnetic_order": "none"}, "structure": {"origin_choice": 2, "cell": {"a": 6.681, "c": 6.038}, "sites": [["Zr", "4a", 0, 0.75, 0.125], ["Si", "4b", 0, 0.25, 0.375], ["O", "16h", 0, 0.0664, 0.1957]], "relaxed_in": "BEEF-vdW", "starting_structure": "a measured one from the Crystallography Open Database", "before_relaxation": {"space_group": "I4_1/amd", "origin_choice": 2, "cell": {"a": 6.614, "c": 5.985}, "sites": [["Zr", "4a", 0, 0.75, 0.125], ["Si", "4b", 0, 0.25, 0.375], ["O", "16h", 0, 0.0658, 0.1954]]}}, "measured": ["Measured at an unlisted temperature: a = 6.604 Å and c = 5.978 Å (Kolesov et al., European Journal of Mineralogy, 2001; COD 9005518). The relaxed volume is 3.4% larger. In the measured cell, the relaxed fractional coordinates put every atom within 0.01 Å of its measured place.", "The calculation began from the structure of COD 9002555 (Finch et al., American Mineralogist 86, 681, 2001)."], "notes_on_the_results": {"notes": ["Relaxed ZrSiO₄: space group I4_1/amd, 12 atoms in the primitive cell, 11.23 Å³ per atom, 4.52 g/cm³", "Neighbours: Zr has 8 O (4 at 2.16 and 4 at 2.29 Å). Si has 4 O at 1.64 Å [SiO₄ tetrahedron, angles 97 to 116°]. O has 1 Si at 1.64 Å and 2 Zr at 2.16 and 2.29 Å. The shortest Zr–Si distance is 3.02 Å, Zr–Zr 3.67 Å and Si–Si 3.67 Å.", "Formation energy: −3.133 eV per atom, from hcp Zr (space group P6_3/mmc), Si (space group Fd-3m) and O₂ molecules.", "Magnetism: no moments survive from a start with parallel spins.", "Band gap (BEEF-vdW): 4.58 eV, indirect, from Γ to a point near k = (0.44, 0.39, 0.47). The least direct gap is 4.75 eV, at Γ. Here k is in the reciprocal axes of the conventional cell."]}, "run_times": {"this_calculation": ["VASP, BEEF-vdW single point, 2 runs (12 atoms): 32 s (32 k-points, spin-polarised, light settings) and 44 s (192 k-points) on 16 vCPUs.", "The learned potential PET-OMat, finite-difference Hessian to precondition DFT's relaxation (12 atoms): 10 s on 4 vCPUs (AMD EPYC).", "VASP, BEEF-vdW relaxation (12 atoms, 32 k-points, 3 steps): 1.9 min on 16 vCPUs (AMD EPYC).", "VASP, BEEF-vdW single point with band energies (12 atoms, 4×4×4 k-mesh, bands at 77 k-points): 79 s on 16 vCPUs (Intel Xeon).", "Together these used 72 vCPU-minutes."]}}